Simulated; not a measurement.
{"formula": "LaCeH2Br4", "space_group": "P-6m2", "property": "band gap", "method": {"name": "HSE06, without phonons or spin–orbit coupling", "program": "dft", "known_error": "We have no test on such magnets, and in our tests on 44 magnetic insulators of 3d metals HSE06 missed the measured gap by 0.7 eV on average."}, "notes": ["Whether the gap is direct is judged in the zone of the magnetic cell, which is 4 times as large as the crystal's primitive cell and folds its bands.", "The remaining notes are on the crystal's structure and ground state.", "r²SCAN leaves the 4f electron of trivalent Ce at the Fermi level, which can make an insulator a metal. A partly filled 4f shell has several states in r²SCAN, and a calculation can end in one that is up to 0.1 eV per atom above the lowest.", "r²SCAN+rVV10 can choose the wrong magnetic order, or give one to a crystal that really has none."], "caution": "The crystal's structure or ground state is in some doubt; see the notes after the results.", "structure": {"cell": {"a": 4.065, "c": 13.958}, "sites": [["La", "1a", 0, 0, 0], ["Ce", "1b", 0, 0, 0.5], ["H", "1c", "1/3", "2/3", 0], ["H", "1f", "2/3", "1/3", 0.5], ["Br", "2h", "1/3", "2/3", 0.3618], ["Br", "2i", "2/3", "1/3", 0.1406]], "relaxed_in": "r²SCAN+rVV10", "starting_structure": "a calculated one from the Open Quantum Materials Database"}, "values": {"band_gap_eV": 4.17, "gap_type": "indirect, but nearly direct", "least_direct_gap_eV": 4.2}, "ground_state": {"method": "r²SCAN+rVV10", "program": "dft", "energy_above_hull_meV_per_atom": 1, "band_gap_eV": 0.96, "magnetic_order": "antiferromagnetic", "kind_of_order_is_decided_in_this_method": false}, "notes_on_the_results": {"notes": ["The remaining notes are on the crystal's structure and ground state.", "The magnetic order is undecided, since the states that were compared may fill their orbitals differently."]}, "run_times": {"this_property": ["HSE06 single point with band energies (32 atoms, 15 k-points, bands at 7 k-points, spin-polarised): 14 min on 32 vCPUs (AMD EPYC)."]}}